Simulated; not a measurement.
{"formula": "Sr2Ca5Mg", "space_group": "I4/mmm", "property": "relaxed structure and formation energy", "method": {"name": "r²SCAN", "program": "dft", "known_error": "On alloys and other crystals with few anions or none in our tests, it missed measured formation enthalpies by 0.05 eV per atom and volumes by 1.5% on average. Its competing phases and elements may have used any of our builds. Put on one zero, their energies agreed within 0.13 meV per atom in nine of ten, but about one magnetic run in fifty ended in another state."}, "notes": ["A learned potential took the relaxation's first steps, and DFT finished it. No distortion of lower symmetry was looked for, except any that an order of spins or orbitals brings, so the crystal may be unstable against one.", "The hull is built from a list of measured and predicted phases of these elements, in the same method. Most of those were relaxed by a learned potential and then loosely by DFT, which in a few left the potential's cell as it was.", "The states at the Fermi level are averaged over about 0.1 eV.", "A label such as Ca1 counts that element's sites, in the structure's order.", "The formation energy is relative to fcc Sr (ferromagnetic in r²SCAN, unlike the real metal; the moments lower that metal by about 8 meV per Sr atom), fcc Ca and hcp Mg.", "Our list of phases has no other structure of this formula, so none was compared."], "caution": "Some of these results are doubtful; see the notes after them.", "values": {"formation_energy_eV_per_atom": 0.021, "energy_above_hull_meV_per_atom": 49, "cohesive_energy_eV_per_atom": 1.94, "band_gap_eV": 0.0, "states_at_fermi_level_per_eV_per_atom": 1.28, "unenhanced_sommerfeld_coefficient_mJ_per_K2_per_mol_of_atoms": 3.01, "density_g_per_cm3": 1.93, "volume_Å3_per_atom": 43.06, "magnetic_order": "antiferromagnetic", "kind_of_order_is_decided_in_this_method": false, "net_moment_μB_per_formula_unit": 0.0, "dimensions_of_bonding": 3, "is_polar": false, "nearest_neighbours_Å": {"Ca–Ca": 3.65, "Ca–Mg": 3.65, "Sr–Sr": 4.05}, "neighbours": {"Sr": "4 Sr at 4.05 Å and 8 Ca (4 at 4.12 and 4 at 4.17 Å) [cuboctahedron]", "Ca1": "8 Ca at 3.65 Å and 4 Mg at 4.05 Å [distorted cuboctahedron]", "Ca2": "6 Ca (2 at 3.65 and 4 at 4.05 Å), 2 Mg at 3.65 Å and 4 Sr (2 at 4.12 and 2 at 4.17 Å)", "Mg": "12 Ca (8 at 3.65 and 4 at 4.05 Å) [distorted cuboctahedron]"}, "lowest_mixture_of_other_formulas": [{"formula": "Ca", "share_of_atoms": 0.438}, {"formula": "Sr2Ca", "space_group": "P-3m1", "share_of_atoms": 0.375, "formation_energy_eV_per_atom": -0.01, "structure_is_from": "our own calculations"}, {"formula": "CaMg2", "space_group": "P6_3/mmc", "share_of_atoms": 0.188, "formation_energy_eV_per_atom": -0.131, "structure_is_from": "the Materials Project"}], "energy_above_that_mixture_meV_per_atom": 49}, "structure": {"cell": {"a": 5.722, "c": 21.043}, "sites": [["Sr", "4e", 0, 0, 0.2481], ["Ca", "2a", 0, 0, 0], ["Ca", "8g", 0, 0.5, 0.1076], ["Mg", "2b", 0, 0, 0.5]], "relaxed_in": "r²SCAN", "before_relaxation": {"source": "a calculated one from the Alexandria database", "space_group": "I4/mmm", "cell": {"a": 5.559, "c": 21.735}, "sites": [["Sr", "4e", 0, 0, 0.2483], ["Ca", "2a", 0, 0, 0], ["Ca", "8g", 0, 0.5, 0.1113], ["Mg", "2b", 0, 0, 0.5]]}}, "notes_on_the_results": {"notes": ["The magnetic order is undecided, since the lowest states are too close to rank with confidence. Only some starts reach its moments, and DFT often gives such a metal moments that the real one lacks, so this one's may not be real."]}, "run_times": {"relaxation_and_ground_state": ["The learned potential PET-MAD, first guess at the structure, which DFT may not use (8 atoms): 14 s on 4 vCPUs (Intel Xeon).", "r²SCAN single point, 15 runs: from 9 s (8 atoms, 100 k-points, light settings) to 70 s (16 atoms, 50 k-points, spin-polarised, light settings) on 4 vCPUs (AMD EPYC), summing to 7.8 min.", "r²SCAN relaxation, 7 runs: from 14 s (8 atoms, 243 k-points, 6 steps) to 3.5 min (16 atoms, 196 k-points, spin-polarised, 10 steps) on 16 vCPUs (AMD EPYC), summing to 6.7 min.", "r²SCAN single point with band energies (16 atoms, 196 k-points, bands at 44 k-points, spin-polarised): 74 s on 16 vCPUs (AMD EPYC).", "Together these used 2.7 vCPU-hours."]}}